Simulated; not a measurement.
{"formula": "CeRuIn", "space_group": "C2/m", "property": "orbital make-up of the electronic states", "method": {"name": "r²SCAN, with Löwdin's projections of the states", "program": "our DFT code", "known_error": "In our tests on 61 crystals, our DFT code and VASP agreed within 0.05 eV on a centre and 1 point on a share nine times in ten, but another choice of orbitals often changes a share by 10 to 60% of itself, and typically moves a centre by 0.1 eV, or by 0.3 for an early metal's d and 0.7 for a metal's p."}, "notes": ["Our DFT code projects the states on free atoms' orbitals, made orthogonal by Löwdin's method, and our own script averages over energy, so counts and shares are approximate.", "A shell's centre is the mean energy of the middle 80% of its filled states, over all its element's atoms, and its marks are the means around their 10% and 90% points. Its count includes its share of the bonds, so a formally empty shell has one too.", "Energies are from the Fermi level, and states are counted down to −12 eV, or −17 for Ce 5d, In 5s and In 5p. A shell may have gaps between its marks, so its centre is a mean and needn't be a level. Weight in a distant band can pull a mark far out, and the centre too.", "Densities of states are of both spins, and are converged to about 5%, except beside narrow peaks and in dips. Those at the Fermi level are averaged over about 0.1 eV, so beside a steep edge they take in its tail.", "The rest of the states lies in shells that aren't named, such as most elements' outer s, or in no orbital, as between the atoms. Most metals' empty p shells aren't projected on, so their neighbours' counts and shares take in part of that weight.", "The d shell of Ce is wide enough to take in part of the neighbours' states, so its weight in the filled states and at the Fermi level can be too high.", "These states are calculated without spin–orbit coupling, which would split Ce 4f and In 5p.", "The remaining notes are on the crystal's structure and ground state.", "r²SCAN leaves the 4f electron of trivalent Ce at the Fermi level, which can make an insulator a metal. A partly filled 4f shell has several states in r²SCAN, and a calculation can end in one that is up to 0.1 eV per atom above the lowest."], "values": {"filled_shells": {"Ce 5d": {"electrons_per_atom": 2.4, "centre_eV": -2.54, "lower_mark_eV": -4.9, "upper_mark_eV": -0.6}, "Ce 4f": {"electrons_per_atom": 1.1, "centre_eV": -1.49, "lower_mark_eV": -3.1, "upper_mark_eV": -0.1}, "Ru 4d": {"electrons_per_atom": 7.2, "centre_eV": -2.58, "lower_mark_eV": -3.8, "upper_mark_eV": -1.2}, "In 5s": {"electrons_per_atom": 1.1, "centre_eV": -5.96, "lower_mark_eV": -7.3, "upper_mark_eV": -2.4}, "In 5p": {"electrons_per_atom": 2.0, "centre_eV": -2.29, "lower_mark_eV": -5.1, "upper_mark_eV": -0.4}}, "states_at_the_fermi_level_per_eV_per_atom": 0.67, "mean_states_per_eV_per_atom_in_ranges_from_the_fermi_level": {"−1.5 to 0 eV": 0.72, "−0.3 to 0 eV": 0.68, "0 to 0.3 eV": 0.74, "0 to 1.5 eV": 3.13}, "shares_at_the_fermi_level_percent": {"Ce 4f": 39, "Ce 5d": 20, "In 5p": 17, "Ru 4d": 15, "In 5s": 2, "the rest": 7}, "states_at_the_fermi_level_per_eV_per_atom_of_its_element": {"Ce 5d": 0.41, "Ce 4f": 0.77, "Ru 4d": 0.3, "In 5s": 0.038, "In 5p": 0.35}}, "structure": {"cell": {"a": 11.959, "b": 4.867, "c": 4.903, "beta": 107.63}, "sites": [["Ce", "4i", 0.133, 0, 0.3423], ["Ru", "4i", 0.1933, 0, 0.818], ["In", "4i", 0.4212, 0, 0.1892]], "relaxed_in": "r²SCAN", "starting_structure": "a calculated one from the Alexandria database"}, "ground_state": {"method": "r²SCAN", "program": "our DFT code", "energy_above_hull_meV_per_atom": 0, "magnetic_order": "none"}, "notes_on_the_results": {"notes": ["Within 1.5 eV of the Fermi level the density of states, per eV and atom and averaged over about 0.1 eV, is highest (6.74) at +0.60 eV. It stays above half of that from +0.43 to +0.97 eV. Within 1.5 eV of the Fermi level it is lowest (0.59) at −0.55 eV."]}, "run_times": {"this_property": ["Our DFT code, r²SCAN single point with density of states (6 atoms, 8×8×8 k-mesh, 3,150-point k-mesh for the density of states): 43 s on 16 vCPUs (Intel Xeon)."]}}